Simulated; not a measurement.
{"formula": "ZnSeO3·H2O", "space_group": "P2_1/c", "property": "band gap under pressure", "method": {"name": "r²SCAN+rVV10, from cells of slightly less and more volume with the shape and atoms relaxed, at 0 K", "program": "dft", "known_error": "In our tests of r²SCAN on nine mostly stiff crystals without moments, the gap's dE/d ln V was on average 1.0 eV from the measured one and its dE/dP 7 meV per GPa, though a soft crystal's error per GPa can be many times that."}, "notes": ["Its molecules, chains or layers are only weakly bound to one another, so the modulus, and any slope per GPa, is rough.", "The remaining notes are on the crystal's structure and ground state.", "The gap in r²SCAN+rVV10 is typically 20 to 30% too narrow, by our tests."], "caution": "Some of these results are doubtful; see the notes after them.", "structure": {"cell": {"a": 4.746, "b": 12.821, "c": 7.254, "beta": 128.81}, "sites": [["Zn", "4e", 0.197, 0.2318, 0.3811], ["H", "4e", 0.2701, 0.6088, 0.9535], ["H", "4e", 0.442, 0.627, 0.2183], ["Se", "4e", 0.3792, 0.598, 0.614], ["O", "4e", 0.0435, 0.6286, 0.6215], ["O", "4e", 0.2663, 0.1764, 0.6677], ["O", "4e", 0.2932, 0.6718, 0.3833], ["O", "4e", 0.4993, 0.1101, 0.3863]], "relaxed_in": "r²SCAN+rVV10", "starting_structure": "a calculated one from the Materials Project"}, "values": {"gap_slope_with_pressure_meV_per_GPa": null, "gap_slope_with_log_volume_eV": null, "least_direct_gap_slope_with_log_volume_eV": 1.87, "hydrostatic_bulk_modulus_GPa": 28.8}, "ground_state": {"method": "r²SCAN+rVV10", "program": "dft", "energy_above_hull_meV_per_atom": 4, "band_gap_eV": 4.75, "magnetic_order": "none"}, "notes_on_the_results": {"notes": ["With 2% less and more volume (steps of 0.02 in ln V), and the shape and atoms relaxed, the pressure changes by +0.64 and −0.51 GPa, which is a bulk modulus of 28.8 GPa. Each 1% of volume changes a by 0.12%, b by 0.76% and c by 0.11%, and the angles too.", "The r²SCAN+rVV10 gap changes by −38 meV when squeezed and by +23 meV when stretched. Those make no single slope, as the top of the valence bands moves to another k-point when stretched. The squeezed side alone gives a dE/d ln V of 1.92 eV and the stretched side 1.13, and neither counts as a result.", "The least direct gap changes by −36 meV when squeezed and by +39 meV when stretched, so its dE/d ln V is 1.87 eV and its dE/dP is −65.1 meV per GPa."]}, "run_times": {"this_property": ["r²SCAN+rVV10 relaxation in a fixed cell, 7 runs (32 atoms, 112 k-points): from 14 s (1 step) to 55 s (6 steps) on 16 vCPUs, summing to 3.6 min.", "r²SCAN+rVV10 single point with band energies, 3 runs (32 atoms): from 11 s (24 k-points, bands at 45 k-points) to 14 s (30 k-points, bands at 45 k-points) on 16 vCPUs, summing to 39 s.", "Together these used 67 vCPU-minutes."]}}